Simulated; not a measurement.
{"formula": "Y3Cu2Ga7", "space_group": "Cmmm", "property": "relaxed structure and formation energy", "method": {"name": "r²SCAN", "program": "dft", "known_error": "On alloys and other crystals with few anions or none in our tests, it missed measured formation enthalpies by 0.05 eV per atom and volumes by 1.5% on average. Its competing phases and elements may have used any of our builds. Put on one zero, their energies agreed within 0.13 meV per atom in nine of ten, but about one magnetic run in fifty ended in another state."}, "notes": ["A learned potential took the relaxation's first steps, and DFT finished it. No distortion of lower symmetry was looked for, except any that an order of spins or orbitals brings, so the crystal may be unstable against one.", "The hull is built from a list of measured and predicted phases of these elements, in the same method. Most of those were relaxed by a learned potential and then loosely by DFT, which in a few left the potential's cell as it was.", "In our tests the cohesive energies of 22 transition metals missed by 0.4 eV per atom on average, and a compound carries its elements' errors in proportion.", "The states at the Fermi level are averaged over about 0.1 eV.", "A label such as Y1 counts that element's sites, in the structure's order.", "The formation energy is relative to hcp Y (ferromagnetic in r²SCAN, unlike the real metal; the moments lower that metal by about 40 meV per Y atom), fcc Cu and α-Ga."], "caution": "Some of these results are doubtful; see the notes after them.", "values": {"formation_energy_eV_per_atom": -0.58, "energy_above_hull_meV_per_atom": 47, "cohesive_energy_eV_per_atom": 3.91, "band_gap_eV": 0.0, "states_at_fermi_level_per_eV_per_atom": 0.38, "unenhanced_sommerfeld_coefficient_mJ_per_K2_per_mol_of_atoms": 0.9, "density_g_per_cm3": 6.57, "volume_Å3_per_atom": 18.56, "magnetic_order": "none", "dimensions_of_bonding": 3, "is_polar": false, "nearest_neighbours_Å": {"Cu–Ga": 2.37, "Y–Ga": 2.92}, "neighbours": {"Y1": "12 Ga (4 at 2.92 and 8 at 3.03 Å)", "Y2": "10 Ga (4 at 3.11, 2 at 3.17 and 4 at 3.30 Å) and 4 Cu at 3.21 Å", "Cu": "5 Ga (1 at 2.37 and 4 at 2.42 Å) and 4 Y at 3.21 Å", "Ga1": "4 Y at 2.92 Å and 8 Ga at 3.03 Å [cuboctahedron]", "Ga2": "1 Cu at 2.37 Å, 2 Ga at 2.47 Å and 6 Y (4 at 3.11 and 2 at 3.17 Å)", "Ga3 and Ga4": "2 Cu at 2.42 Å (117° apart), 6 Ga at 2.92 to 3.03 Å and 4 Y at 3.03 to 3.30 Å [distorted cuboctahedron]"}, "lowest_mixture_of_other_formulas": [{"formula": "Y2Cu3Ga5", "space_group": "Ibam", "share_of_atoms": 0.417, "formation_energy_eV_per_atom": -0.536, "structure_is_from": "Alexandria"}, {"formula": "YGa2", "space_group": "P6/mmm", "share_of_atoms": 0.375, "formation_energy_eV_per_atom": -0.773, "structure_is_from": "the Materials Project"}, {"formula": "YCuGa3", "space_group": "I4mm", "share_of_atoms": 0.208, "formation_energy_eV_per_atom": -0.542, "structure_is_by_analogy": true}], "energy_above_that_mixture_meV_per_atom": 47}, "structure": {"cell": {"a": 4.132, "b": 26.047, "c": 4.139}, "sites": [["Y", "2a", 0, 0, 0], ["Y", "4j", 0, 0.3161, 0.5], ["Cu", "4i", 0, 0.1332, 0], ["Ga", "2c", 0.5, 0, 0.5], ["Ga", "4i", 0, 0.2242, 0], ["Ga", "4i", 0, 0.4151, 0], ["Ga", "4j", 0, 0.0849, 0.5]], "relaxed_in": "r²SCAN", "before_relaxation": {"source": "a calculated one from the Alexandria database", "space_group": "Cmmm", "cell": {"a": 4.187, "b": 26.135, "c": 4.182}, "sites": [["Y", "2a", 0, 0, 0], ["Y", "4j", 0, 0.3157, 0.5], ["Cu", "4i", 0, 0.1332, 0], ["Ga", "2c", 0.5, 0, 0.5], ["Ga", "4i", 0, 0.2244, 0], ["Ga", "4i", 0, 0.4151, 0], ["Ga", "4j", 0, 0.0846, 0.5]]}}, "notes_on_the_results": {"notes": ["Learned potentials relaxed some other structures of this formula and put them higher, and DFT didn't calculate them, so one may still be lower. The nearest is in space group R-3m, and is estimated to lie about 45 meV per atom higher.", "The relaxed crystal is itself among the listed phases, one from Alexandria.", "No lower state came from starting with parallel or opposed spins."]}, "run_times": {"relaxation_and_ground_state": ["The learned potential PET-MAD, first guess at the structure, which DFT may not use (12 atoms): 17 s on 4 vCPUs (AMD EPYC).", "r²SCAN single point, 10 runs (12 atoms): from 11 s (144 k-points, light settings) to 37 s (144 k-points, spin-polarised, light settings) on 4 vCPUs (AMD EPYC), summing to 3.4 min.", "r²SCAN single point, 4 runs (24 atoms, spin-polarised, light settings): from 17 s (96 k-points) to 37 s (98 k-points) on 16 vCPUs (AMD EPYC), summing to 1.8 min.", "r²SCAN relaxation, 2 runs (12 atoms): 14 s (243 k-points, 5 steps) and 17 s (384 k-points, 4 steps) on 16 vCPUs (AMD EPYC).", "r²SCAN single point with band energies (12 atoms, 200 k-points, bands at 179 k-points): 16 s on 16 vCPUs (AMD EPYC).", "Together these used 57 vCPU-minutes."]}}